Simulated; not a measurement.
{"formula": "SiSe2", "space_group": "P2_1/c", "property": "infrared spectrum", "method": {"name": "r²SCAN+rVV10, from the harmonic vibrations at Γ and the Born charges, with the response to a field in r²SCAN", "program": "dft", "known_error": "In our tests of r²SCAN on 200 measured infrared and Raman lines of 41 crystals, half of the frequencies were within 1.6% and nine in ten within 7%, soft ones worst, but no intensity was compared with a measurement."}, "notes": ["By symmetry, the optical modes are 18Ag + 18Bg, seen in Raman spectra alone; and 17Au + 16Bu, seen in infrared spectra alone.", "The lines are at their harmonic, transverse frequencies. Stability away from Γ wasn't calculated. Only some are described one by one, mostly the strongest. Intensities are areas, averaged over directions and for a mole of the formula as it's written. A relative one has the largest as 100, and is null where symmetry forbids the line. Brackets give the direction of the field that is absorbed. Only the main shares of the kinetic energy are given. A line with no motion named may still stretch bonds.", "The remaining notes are on the crystal's structure and ground state.", "The gap in r²SCAN+rVV10 is typically 20 to 30% too narrow, by our tests."], "structure": {"cell": {"a": 6.303, "b": 16.983, "c": 6.173, "beta": 100.23}, "sites": [["Si", "4e", 0.1231, 0.0644, 0.1221], ["Si", "4e", 0.3649, 0.1951, 0.3578], ["Se", "4e", 0.0084, 0.0488, 0.7525], ["Se", "4e", -0.0024, 0.681, 0.2583], ["Se", "4e", 0.4929, 0.1918, 0.7288], ["Se", "4e", 0.4856, 0.0778, 0.2434]], "relaxed_in": "r²SCAN+rVV10", "starting_structure": "a calculated one from the Materials Cloud three-dimensional crystals database, as copied in the data set Massive Atomic Diversity"}, "values": {"infrared_active_lines": 33, "strongest_line_cm-1": 380, "its_intensity_km_per_mol": 354, "total_intensity_km_per_mol": 795, "highest_polar_longitudinal_frequency_cm-1": 486, "lines": [{"frequency_cm-1": 28, "symmetry": "Ag", "relative_intensity": null, "raman_active": true, "kinetic_energy": "Se 87%"}, {"frequency_cm-1": 348, "symmetry": "Bu (⊥ b)", "relative_intensity": 9, "raman_active": false, "kinetic_energy": "Si 79%, Se 21%", "motion": "stretches Si–Se"}, {"frequency_cm-1": 374, "symmetry": "Bu (⊥ b)", "relative_intensity": 34, "raman_active": false, "kinetic_energy": "Si 79%, Se 21%", "motion": "stretches Si–Se"}, {"frequency_cm-1": 380, "symmetry": "Au (∥ b)", "relative_intensity": 100, "raman_active": false, "kinetic_energy": "Si 84%, Se 16%", "motion": "stretches Si–Se"}, {"frequency_cm-1": 429, "symmetry": "Au (∥ b)", "relative_intensity": 5, "raman_active": false, "kinetic_energy": "Si 85%", "motion": "stretches Si–Se"}, {"frequency_cm-1": 435, "symmetry": "Bu (⊥ b)", "relative_intensity": 36, "raman_active": false, "kinetic_energy": "Si 84%, Se 16%", "motion": "stretches Si–Se"}, {"frequency_cm-1": 451, "symmetry": "Bu (⊥ b)", "relative_intensity": 22, "raman_active": false, "kinetic_energy": "Si 80%, Se 20%", "motion": "stretches Si–Se"}, {"frequency_cm-1": 460, "symmetry": "Au (∥ b)", "relative_intensity": 4, "raman_active": false, "kinetic_energy": "Si 81%, Se 19%", "motion": "stretches Si–Se"}, {"frequency_cm-1": 465, "symmetry": "Au (∥ b)", "relative_intensity": 4, "raman_active": false, "kinetic_energy": "Si 79%, Se 21%", "motion": "stretches Si–Se"}, {"frequency_cm-1": 494, "symmetry": "Ag", "relative_intensity": null, "raman_active": true, "kinetic_energy": "Si 89%", "motion": "stretches Si–Se"}], "all_absorbing_lines_cm-1": [31, 42, 42, 53, 65, 69, 85, 91, 97, 102, 106, 125, 126, 130, 140, 148, 175, 204, 212, 233, 236, 348, 355, 374, 380, 429, 435, 451, 460, 465, 466, 468, 482], "their_relative_intensities": [0, 0, 0, 0, 0, 0, 0, 0, 0, 0, 0, 1, 0, 0, 0, 0, 0, 0, 0, 0, 0, 9, 0, 34, 100, 5, 36, 22, 4, 4, 4, 0, 3]}, "ground_state": {"method": "r²SCAN+rVV10", "program": "dft", "energy_above_hull_meV_per_atom": 0, "magnetic_order": "none"}, "notes_on_the_results": {"notes": ["The Born charges, as means over directions and each element's atoms, are 2.27 for Si and −1.14 for Se."]}, "run_times": {"this_property": ["r²SCAN+rVV10 finite-difference Γ-point phonons with their ground state (24 atoms, 30 k-points): 37 min on 16 vCPUs (Intel Xeon).", "r²SCAN DFPT permittivity and Born charges with their ground state (24 atoms, 30 k-points, 288-point k-mesh for the field's response in a reduced basis): 22 min on 16 vCPUs (Intel Xeon).", "Together these used 16 vCPU-hours."]}}